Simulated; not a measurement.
{"material": "amorphous SiO₂/largely crystalline HfO₂ with an oxide layer of 50% Dy and 50% Y", "family": "dipole layers between amorphous silica and largely crystalline hafnia", "design": {"dopant": "Dy", "codopant": "Y", "share": 50}, "added_cations_1e14_per_cm2": {"Dy": 3.63, "Y": 3.63}, "method": "Learned potentials made this structure. NEP89 quenched the two films, and PET-MAD relaxed them, and then, with every mass set to 25 u, melted the middle of the stack at 5000 K, held it at 3200 K for 4.5 ps, cooled it to 1400 K in 9 ps and then to 100 K, and relaxed it. r²SCAN in our DFT code at 500 eV (PAW, Γ point, dipole correction) then relaxed it for up to 12 steps, towards 0.12 eV/Å. Atoms tagged 0 stayed where the potentials put them, and those tagged 2 moved as one body. The undoped stacks' and crystalline oxides' values were calculated beforehand in our DFT code, with the same PAW files. A threshold shift is the vacuum step of a blank, which is the same stack with a layer of HfO₂, less this stack's. The learned potential is poor for open 4f shells, so it melted Y in place of Dy, and only the DFT relaxation tells the two apart. There Dy is trivalent, with its 4f electrons held in the core, so their levels are left out of the gap.", "check_against_measurements": "This method missed its check: for six elements, differences between mean shifts were 0.32 V off, where 0.25 was allowed and predicting no change gives 0.44. That supports a large change's direction, and not its size. The other quantities are unchecked. Measured with Dy alone, in other stacks: about −0.25 V from a 1 nm cap, of which an unknown share reached the interface (Van Elshocht et al., Journal of Vacuum Science and Technology B 27, 209, 2009). Measured with Y alone, in other stacks: −0.14 V for 0.1 nm of its oxide, and −0.22 V for 0.7 nm (Zheng et al., IEEE Transactions on Electron Devices, 2022).", "limits": "There is no silicon channel, gate metal or fixed charge, and the layer was put at the interface by hand. The potentials have no explicit long-range electrostatics. PET-MAD's energies favour large dipoles more than r²SCAN's do, so it probably exaggerates differences between layers. The slab's free faces can set its gap. The melt's height is fixed by an assumed volume for each oxide, which the added thickness mostly repeats.", "note": "This is one small glass. Its step scatters from glass to glass by 0.6 to 1.2 V, depending on the layer, so only the mean of many is a prediction. A state's shares are as our DFT code divides it among the atoms, and another division would give other shares.", "caution": "Some of these results are doubtful; see the notes after them.", "zero_of_the_shifts": "The blank only adds HfO₂ to HfO₂, which should shift nothing, yet its vacuum step lies 0.26 ± 0.05 V from that of the stack with no layer, for an unknown cause. So the zero of these shifts is unsure by about that much, and those from the blank were mostly more negative than the measured ones.", "threshold_shift_of_all_cells_V": {"mean": -0.301, "standard_error": 0.07, "cells": 128, "mean_from_the_stack_with_no_layer": -0.036}, "r2SCAN": {"vacuum_step_hafnia_less_silica_eV": -0.236, "slab_gap_eV": 4.2, "highest_filled_state_shares": {"Si": 0.0, "O": 0.96, "Hf": 0.04, "Dy": 0.0, "Y": 0.0}, "lowest_empty_state_shares": {"Si": 0.17, "O": 0.65, "Hf": 0.03, "Dy": 0.12, "Y": 0.03}, "threshold_shift_V": -0.385, "largest_force_left_eV_per_angstrom": 0.107, "dopants": {"Dy": {"effective_coordination_number": 4.81, "oxygen_bond_angstrom": 2.227, "share_of_its_oxygens_on_Si": 0.73, "share_of_its_oxygens_on_Hf": 0.2}, "Y": {"effective_coordination_number": 5.16, "oxygen_bond_angstrom": 2.269, "share_of_its_oxygens_on_Si": 0.35, "share_of_its_oxygens_on_Hf": 0.65}}, "Si_O_Si_bridges": 40, "oxygens_on_one_Si": 16, "O_O_bonds": 0}, "structure_from_the_learned_potentials": {"cell_angstrom": [10.5, 10.5, 30.0], "elements": "Si O O Si Si O O O O Si O O O Si O Si O Si O O O O Si O Si Si Si Si O O Si O O O Si Si Si Si O O O O Si O O O Si O O O O O O O O Si O O O O O O O O O Si O Si O Si O Si O O O Hf O O Hf O Hf Hf Hf O O Hf Hf O Hf O O O Hf O Hf O O O O O Hf Hf O O Hf O Hf O O O O O O Hf Hf O O Hf O O O O O Hf O Hf O O O Hf O Hf O O O Hf Hf O O Hf O O O O Dy O O O O O Y Dy Y O Y O Dy Dy O O Y O O O", "tags": "01111010111010101101110001110011001101001000010100111111110111100010000121221121212121122221121111212221221111211112212212112222221221121211212111111111111111111111", "positions_angstrom": [[6.169, 8.598, 8.844], [8.304, 9.78, 12.107], [9.975, 3.215, 9.895], [9.651, 10.142, 11.291], [8.637, 6.597, 14.683], [3.147, 6.063, 7.085], [2.612, 5.363, 11.654], [7.966, 6.501, 6.341], [5.477, 8.031, 10.268], [8.01, 8.265, 12.487], [2.131, 9.888, 17.035], [3.481, 0.656, 8.504], [1.387, 7.531, 16.254], [1.668, 5.991, 7.775], [3.986, 7.353, 12.472], [1.436, 3.488, 6.476], [0.299, 10.423, 12.404], [4.104, 2.676, 17.482], [7.749, 8.847, 9.035], [1.575, 4.805, 16.382], [5.069, 1.226, 10.537], [0.59, 1.613, 14.852], [9.06, 3.06, 6.821], [9.16, 4.525, 7.466], [2.323, 1.757, 8.692], [9.725, 4.105, 11.201], [7.124, 4.815, 12.404], [1.486, 6.251, 10.82], [2.502, 4.258, 5.462], [5.231, 5.897, 5.685], [8.884, 7.924, 9.73], [8.158, 4.475, 11.217], [0.892, 1.212, 9.214], [1.892, 6.64, 9.254], [5.477, 7.291, 11.735], [1.176, 6.094, 15.517], [6.396, 6.218, 6.828], [2.529, 8.71, 15.982], [6.425, 4.864, 7.766], [9.197, 1.808, 7.855], [8.963, 7.97, 13.788], [5.918, 7.503, 7.684], [6.14, 3.351, 7.189], [2.119, 2.193, 7.14], [5.834, 2.175, 8.258], [2.899, 2.622, 9.995], [3.899, 4.96, 6.112], [1.293, 7.629, 11.57], [10.445, 3.09, 5.881], [4.702, 3.563, 6.44], [1.973, 9.366, 14.552], [3.624, 2.535, 12.638], [0.114, 5.414, 10.929], [10.127, 3.286, 12.566], [5.971, 5.752, 11.73], [3.682, 1.766, 11.208], [6.668, 3.473, 13.144], [9.089, 0.891, 10.445], [7.493, 2.953, 6.306], [8.031, 5.524, 13.604], [8.338, 7.342, 11.171], [10.025, 8.999, 10.175], [6.615, 2.336, 15.626], [9.209, 6.753, 8.672], [0.376, 6.528, 6.854], [5.028, 0.92, 8.923], [3.997, 8.085, 15.949], [9.854, 1.72, 9.337], [5.696, 10.062, 8.423], [9.309, 6.097, 7.224], [1.32, 4.409, 7.835], [3.213, 5.907, 13.088], [7.348, 10.205, 22.72], [2.257, 1.003, 20.423], [2.094, 2.47, 24.485], [5.598, 3.841, 23.01], [4.27, 5.08, 13.904], [0.299, 8.837, 18.981], [3.85, 6.424, 24.113], [2.112, 8.816, 20.819], [2.098, 3.84, 23.012], [5.672, 10.196, 19.167], [9.097, 9.091, 23.013], [6.016, 9.967, 16.924], [5.6, 5.279, 24.536], [7.454, 2.271, 20.4], [0.252, 7.387, 20.408], [7.346, 7.679, 22.528], [0.35, 6.426, 24.113], [0.345, 7.678, 22.528], [9.098, 7.721, 24.486], [7.32, 8.909, 18.934], [1.974, 9.972, 19.059], [5.599, 0.029, 24.536], [2.019, 4.993, 19.24], [5.599, 8.888, 20.87], [6.909, 6.343, 18.473], [9.171, 3.512, 20.863], [2.095, 7.719, 24.488], [5.635, 1.088, 20.649], [2.097, 9.09, 23.014], [7.349, 6.426, 24.112], [3.842, 7.678, 22.529], [3.811, 5.991, 18.868], [0.348, 1.177, 24.11], [0.348, 10.204, 22.722], [0.358, 2.229, 20.383], [5.597, 6.356, 20.684], [2.117, 3.599, 20.888], [8.462, 0.703, 14.774], [0.344, 2.428, 22.526], [5.143, 3.899, 17.388], [9.122, 10.136, 17.026], [7.416, 0.778, 16.57], [7.314, 7.47, 20.393], [9.098, 0.029, 24.536], [3.841, 2.428, 22.527], [5.653, 4.93, 19.115], [0.349, 4.955, 22.723], [2.098, 0.028, 24.537], [8.965, 6.315, 20.343], [5.595, 2.471, 24.482], [3.955, 9.002, 18.941], [3.851, 7.486, 20.427], [2.1, 5.278, 24.538], [3.848, 1.177, 24.111], [9.095, 2.471, 24.482], [3.848, 4.954, 22.723], [5.595, 7.72, 24.484], [9.098, 3.842, 23.01], [3.024, 3.214, 18.616], [7.348, 1.177, 24.109], [3.847, 10.204, 22.723], [0.423, 3.566, 18.86], [0.416, 0.914, 18.711], [5.597, 9.092, 23.012], [3.85, 2.22, 20.425], [7.343, 2.43, 22.526], [5.389, 3.648, 20.761], [9.162, 10.094, 19.104], [9.099, 5.279, 24.536], [9.073, 8.823, 20.863], [7.349, 4.956, 22.72], [2.082, 6.324, 20.748], [8.572, 2.866, 14.534], [7.43, 0.99, 18.67], [9.345, 3.316, 16.508], [4.509, 1.368, 18.421], [2.729, 0.504, 11.585], [7.314, 3.704, 19.039], [5.936, 7.789, 16.872], [4.887, 3.14, 14.48], [0.922, 2.718, 16.8], [7.579, 6.99, 15.783], [10.239, 10.063, 15.144], [3.395, 2.373, 16.074], [2.363, 9.088, 12.482], [1.305, 1.91, 12.895], [9.133, 1.034, 20.554], [1.956, 6.277, 14.06], [9.106, 4.839, 18.592], [0.466, 6.142, 18.776], [10.053, 6.017, 15.192], [6.434, 8.088, 12.789]]}, "structure_after_r2SCAN": {"cell_angstrom": [10.5, 10.5, 30.0], "elements": "Si O O Si Si O O O O Si O O O Si O Si O Si O O O O Si O Si Si Si Si O O Si O O O Si Si Si Si O O O O Si O O O Si O O O O O O O O Si O O O O O O O O O Si O Si O Si O Si O O O Hf O O Hf O Hf Hf Hf O O Hf Hf O Hf O O O Hf O Hf O O O O O Hf Hf O O Hf O Hf O O O O O O Hf Hf O O Hf O O O O O Hf O Hf O O O Hf O Hf O O O Hf Hf O O Hf O O O O Dy O O O O O Y Dy Y O Y O Dy Dy O O Y O O O", "tags": "01111010111010101101110001110011001101001000010100111111110111100010000121221121212121122221121111212221221111211112212212112222221221121211212111111111111111111111", "positions_angstrom": [[6.169, 8.598, 8.844], [8.279, 9.751, 12.013], [10.022, 3.222, 9.835], [9.618, 10.166, 11.216], [8.578, 6.532, 14.529], [3.147, 6.063, 7.085], [2.63, 5.4, 11.607], [7.966, 6.501, 6.341], [5.434, 8.094, 10.24], [7.98, 8.247, 12.415], [1.835, 9.984, 16.664], [3.481, 0.656, 8.504], [1.208, 7.587, 16.031], [1.668, 5.991, 7.775], [3.932, 7.432, 12.375], [1.436, 3.488, 6.476], [0.273, 10.498, 12.282], [3.65, 2.608, 17.026], [7.749, 8.847, 9.035], [1.445, 4.866, 16.373], [5.041, 1.271, 10.529], [0.196, 1.601, 14.687], [9.06, 3.06, 6.821], [9.16, 4.525, 7.466], [2.323, 1.757, 8.692], [9.714, 4.115, 11.122], [7.072, 4.825, 12.211], [1.466, 6.26, 10.81], [2.502, 4.258, 5.462], [5.231, 5.897, 5.685], [8.894, 7.931, 9.707], [8.136, 4.452, 11.055], [0.892, 1.212, 9.214], [1.892, 6.64, 9.254], [5.429, 7.313, 11.674], [1.064, 6.097, 15.408], [6.396, 6.218, 6.828], [2.32, 8.771, 15.691], [6.425, 4.864, 7.766], [9.197, 1.808, 7.855], [8.913, 7.97, 13.73], [5.918, 7.503, 7.684], [6.14, 3.351, 7.189], [2.119, 2.193, 7.14], [5.834, 2.175, 8.258], [2.922, 2.712, 9.897], [3.899, 4.96, 6.112], [1.234, 7.631, 11.558], [10.445, 3.09, 5.881], [4.702, 3.563, 6.44], [1.766, 9.394, 14.258], [3.59, 2.714, 12.551], [0.097, 5.429, 10.891], [10.112, 3.289, 12.474], [5.93, 5.788, 11.546], [3.666, 1.904, 11.158], [6.576, 3.503, 12.946], [9.015, 0.909, 10.393], [7.493, 2.953, 6.306], [7.983, 5.563, 13.371], [8.344, 7.322, 11.124], [10.029, 9.024, 10.112], [6.499, 2.351, 15.365], [9.209, 6.753, 8.672], [0.376, 6.528, 6.854], [5.028, 0.92, 8.923], [3.766, 8.116, 15.588], [9.854, 1.72, 9.337], [5.696, 10.062, 8.423], [9.309, 6.097, 7.224], [1.32, 4.409, 7.835], [3.206, 5.984, 13.034], [6.934, 10.22, 22.26], [1.837, 1.015, 20.032], [1.68, 2.484, 24.026], [5.184, 3.856, 22.55], [4.377, 5.312, 13.842], [-0.075, 8.877, 18.57], [3.436, 6.439, 23.653], [1.722, 8.822, 20.394], [1.684, 3.854, 22.553], [5.26, 10.177, 18.731], [8.683, 9.106, 22.553], [5.634, 9.934, 16.471], [5.186, 5.294, 24.077], [7.043, 2.272, 19.946], [-0.158, 7.379, 19.949], [6.932, 7.694, 22.069], [-0.064, 6.441, 23.653], [-0.069, 7.693, 22.069], [8.684, 7.736, 24.026], [6.901, 8.853, 18.455], [1.594, 9.996, 18.688], [5.186, 0.044, 24.076], [1.595, 5.025, 18.676], [5.207, 8.879, 20.409], [6.511, 6.291, 18.059], [8.726, 3.516, 20.418], [1.681, 7.734, 24.028], [5.223, 1.084, 20.185], [1.683, 9.105, 22.554], [6.936, 6.441, 23.652], [3.428, 7.693, 22.07], [3.439, 5.971, 18.4], [-0.066, 1.192, 23.651], [-0.066, 10.219, 22.263], [-0.063, 2.272, 19.973], [5.187, 6.325, 20.239], [1.736, 3.62, 20.419], [8.194, 0.596, 14.415], [-0.07, 2.442, 22.067], [4.705, 3.826, 16.877], [8.776, 10.048, 16.665], [7.098, 0.666, 16.162], [6.901, 7.44, 19.959], [8.684, 0.044, 24.076], [3.427, 2.442, 22.067], [5.231, 4.904, 18.668], [-0.064, 4.97, 22.264], [1.684, 0.043, 24.077], [8.558, 6.319, 19.906], [5.181, 2.486, 24.022], [3.534, 8.995, 18.523], [3.441, 7.462, 19.975], [1.687, 5.293, 24.078], [3.434, 1.192, 23.651], [8.681, 2.486, 24.022], [3.434, 4.969, 22.263], [5.182, 7.735, 24.025], [8.684, 3.856, 22.551], [2.564, 3.145, 18.14], [6.935, 1.192, 23.649], [3.433, 10.218, 22.263], [-0.014, 3.625, 18.496], [0.034, 0.971, 18.27], [5.183, 9.106, 22.552], [3.419, 2.231, 19.993], [6.929, 2.445, 22.066], [4.969, 3.643, 20.291], [8.755, 10.08, 18.72], [8.685, 5.294, 24.076], [8.644, 8.823, 20.404], [6.935, 4.971, 22.261], [1.668, 6.345, 20.218], [8.451, 2.75, 14.237], [7.042, 0.939, 18.249], [9.091, 3.437, 16.171], [4.07, 1.32, 17.964], [2.681, 0.67, 11.538], [6.892, 3.676, 18.558], [5.732, 7.756, 16.477], [4.817, 3.306, 14.388], [0.562, 2.645, 16.592], [7.502, 6.848, 15.629], [10.008, 10.01, 14.874], [3.003, 2.34, 15.571], [2.348, 9.182, 12.265], [1.31, 1.956, 12.948], [8.736, 1.042, 20.127], [1.908, 6.147, 13.992], [8.667, 4.878, 18.089], [0.015, 6.188, 18.289], [9.984, 5.937, 15.004], [6.406, 8.075, 12.736]]}, "notes_on_the_results": {"known_limit": "Where our DFT code holds a lanthanide's 4f shell in the core, it uses pslibrary's PAW files with an added f projector. That projector was set by agreement with VASP, so a repeat in VASP isn't wholly independent. "}, "run_times": ["melt and quench of 2 cells with the learned potential PET-MAD, 64 runs (164 atoms): 2,441 to 5,552 s each on 4 vCPUs (AMD EPYC, Intel Xeon).", "r²SCAN relaxation in our DFT code, 128 runs (164 atoms): 108 to 2,228 s each on 16 vCPUs (AMD EPYC, Intel Xeon).", "HSE06 single point in our DFT code, 4 runs (164 atoms): 458 to 1,429 s each on 16 vCPUs (AMD EPYC, Intel Xeon)."]}